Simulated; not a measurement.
{"conductor": "NiSi (MnP type)", "space_group": "Pnma", "boundary": "(111) twin boundary", "disorientation_deg": 83, "guest": "O as an interstitial", "series": ["The resistance that guests add to the (111) twin boundary of NiSi (MnP type)", "The resistance that O adds to conductors' grain boundaries"], "method": "Landauer transmission at zero bias between two semi-infinite perfect crystals, from plane-wave PAW DFT in our DFT code, in r²SCAN, PBEsol and LAK (the meta-GGA of Lebeda, Aschebrock and Kümmel), all on one structure. The junction's potential comes from a slab of 161 atoms, with about 15 Å or more of each crystal, k-points that span 38 Å or more, a Gaussian smearing of 0.1 eV and no search for lower electronic states. Each crystal's potential comes from a bulk run of its own. The plane waves fade out smoothly around 540 eV in r²SCAN, 510 eV in PBEsol and 570 eV in LAK. The conductance per area, G, is averaged over the electrons' energies at 300 K, with the atoms at rest, and is summed over 826 inequivalent k-points in r²SCAN, which the program refined. With G₁ and G₂ the perfect crystals' ballistic conductances, the specific resistance is 1/G − (1/G₁ + 1/G₂)/2, a formula that takes the arriving electrons' directions to be randomised. 1 fΩ m² is 10⁻¹⁵ Ω m². Those sizes and methods are of the cell with 2.63 guests per nm². The clean boundary has the same cutoffs, in its own repeat.", "structure_found_by": "The clean boundary is flat, ordered and at 0 K. 1,863 trials on interatomic potentials, ranked by the learned potential PET-MAD, proposed its forms, at the crystal's own composition. r²SCAN relaxed the best in a periodic bicrystal, whose boundaries are about 13 Å apart, and this is the lowest that ended soundly, or the simplest that ties with it. It was then set between two perfect crystals at r²SCAN's lattice, which were held at the offset of that bicrystal's grains, and r²SCAN relaxed the 20 Å between them again, in a slab with about 7 Å or more of each. At 0.88 guests per nm², a learned potential proposed the guest's sites, r²SCAN relaxed 6 of them, and the lowest sound one was taken. Each denser cell starts from that site in a smaller repeat, with no new search, so it needn't be the lowest form at its coverage, and whether it would form wasn't calculated. Every cell was relaxed as a bicrystal with guests at one of its two boundaries, whose grains could part and slide, and then between perfect crystals as the clean one was. The guests are an ordered array, and not a random one. The dilute guest had no moment over 0.1 μB, so no cell has spin.", "tests": "On 15 ordered grain boundaries in 11 conductors, 25 Å of each crystal in the slab changed the resistance by at most 0.5%. Relaxing a region about 10 Å thicker around each of those boundaries changed its resistance by at most 2%. As a second code, SIESTA with TBtrans repeated 200 of our smaller ordered boundaries in PBEsol, on the same structures and by the same formula. Of those, 95 had a guest, and 183 were drawn at random. It gave no result on 2 more. Our DFT code's whole resistance differed from SIESTA's by a median 1.3%, and by at most 20%. In seven null tests, in which the guest was the host's own atom in a shaken supercell, the resistance came within 1.5% of the clean boundary's, and our margin for a real change is twice that. Without the refined run, what the guests add in the main method moved by a median 0.2% of the clean boundary's resistance, and by at most 3%, in 51 cells of 19 cases. A null test at copper's coherent twin was then 3.6% off, so without that run the margin is 7% at a boundary that reflects under a tenth.", "lab_check": "We found no usable measurement of what a known amount of an impurity adds to a boundary's resistance. On elemental metals' clean boundaries this method missed its lab check, as in earlier studies, since real polycrystals resisted up to several times as much.", "the_dilute_site": {"about": "In r²SCAN, PBEsol and RPBE, on r²SCAN's structures, scaled to each method's lattice, at a fixed length and at 0 K. A negative energy favours the boundary over the guest's lowest such site in the bulk. In 20 tests, twice the area moved such an energy by about 0.04 eV on average (3 to 6% of the mean size), and by 0.2 eV at most. The lab check above isn't of these energies.", "sort": "an added atom", "distance_from_the_boundary's_plane_A": 0.0, "segregation_energy_eV": {"r²SCAN": -1.97, "PBEsol": -1.68, "RPBE": -1.77}}, "by_coverage": [{"guests_per_nm2": 0.88, "guests'_spacing_along_their_rows_and_between_those_A": [10.1, 11.3], "doubts": ["Some of these results are doubtful; see the notes after them."], "results": {"r²SCAN": {"specific_resistance_fOhm_m2": 1.59, "conductance_per_fOhm_m2": 0.3101, "perfect_crystal's_ballistic_conductance_per_fOhm_m2": 0.612, "percent_of_channels_reflected": 49.3, "program's_estimate_of_the_k_sum's_error_in_the_conductance_percent": 0.6}, "PBEsol": {"specific_resistance_fOhm_m2": 1.53, "conductance_per_fOhm_m2": 0.319, "perfect_crystal's_ballistic_conductance_per_fOhm_m2": 0.622, "percent_of_channels_reflected": 48.7, "program's_estimate_of_the_k_sum's_error_in_the_conductance_percent": 0.7}, "LAK": {"specific_resistance_fOhm_m2": 1.65, "conductance_per_fOhm_m2": 0.3035, "perfect_crystal's_ballistic_conductance_per_fOhm_m2": 0.607, "percent_of_channels_reflected": 50.0, "program's_estimate_of_the_k_sum's_error_in_the_conductance_percent": 0.7}}, "clean_boundary's_specific_resistance_fOhm_m2": {"r²SCAN": 1.55, "PBEsol": 1.47, "LAK": 1.63}, "added_resistance_fOhm_m2": {"r²SCAN": 0.04, "PBEsol": 0.06, "LAK": 0.02}, "added_as_percent_of_the_clean": {"r²SCAN": 2, "PBEsol": 4, "LAK": 1}, "agreement": "The change is within our margin of 3% in some of the methods.", "in_r²SCAN": {"guest's_neighbours_within_1.25_times_its_shortest_bonds_A": {"Si": [1.65, 1.65], "Ni": [1.99]}, "widening_over_the_clean_boundary_A": 0.11, "grains'_slide_from_the_start_A": 0.0, "largest_change_in_a_distance_under_3.5_A_from_the_start_A": 0.04, "guest's_Bader_charge_e": -1.68}, "notes_on_the_results": {"doubts": ["In r²SCAN and PBEsol and LAK this cell or the clean one lacks the second, refined self-consistent run, so their difference is less sure."]}}, {"guests_per_nm2": 2.63, "guests'_spacing_along_their_rows_and_between_those_A": [6.1, 6.2], "doubts": ["Some of these results are doubtful; see the notes after them."], "results": {"r²SCAN": {"specific_resistance_fOhm_m2": 1.85, "conductance_per_fOhm_m2": 0.2871, "perfect_crystal's_ballistic_conductance_per_fOhm_m2": 0.612, "percent_of_channels_reflected": 53.1, "program's_estimate_of_the_k_sum's_error_in_the_conductance_percent": 0.7}, "PBEsol": {"specific_resistance_fOhm_m2": 1.71, "conductance_per_fOhm_m2": 0.3009, "perfect_crystal's_ballistic_conductance_per_fOhm_m2": 0.621, "percent_of_channels_reflected": 51.5, "program's_estimate_of_the_k_sum's_error_in_the_conductance_percent": 0.6}, "LAK": {"specific_resistance_fOhm_m2": 1.99, "conductance_per_fOhm_m2": 0.275, "perfect_crystal's_ballistic_conductance_per_fOhm_m2": 0.607, "percent_of_channels_reflected": 54.7, "program's_estimate_of_the_k_sum's_error_in_the_conductance_percent": 0.7}}, "clean_boundary's_specific_resistance_fOhm_m2": {"r²SCAN": 1.55, "PBEsol": 1.47, "LAK": 1.63}, "added_resistance_fOhm_m2": {"r²SCAN": 0.3, "PBEsol": 0.24, "LAK": 0.36}, "added_as_percent_of_the_clean": {"r²SCAN": 19, "PBEsol": 16, "LAK": 22}, "agreement": "All 3 methods with a value have it raise the resistance, by 16% to 22%.", "in_r²SCAN": {"guest's_neighbours_within_1.25_times_its_shortest_bonds_A": {"Si": [1.65, 1.65], "Ni": [2.04]}, "widening_over_the_clean_boundary_A": 0.36, "grains'_slide_from_the_start_A": 0.01, "largest_change_in_a_distance_under_3.5_A_from_the_start_A": 0.27, "guest's_Bader_charge_e": -1.68}, "notes_on_the_results": {"doubts": ["In r²SCAN and PBEsol and LAK this cell or the clean one lacks the second, refined self-consistent run, so their difference is less sure."]}}], "the_boundary": {"about": "In r²SCAN, for the clean boundary in the periodic bicrystal. A bond joins unlike atoms within 2.94 Å. An atom is disturbed if its neighbours lie, as a root mean square, over a tenth of the shortest bond from their places in either grain.", "lattice_constants_A": [5.111, 3.345, 5.569], "energy_J_m2": 0.748, "excess_volume_A3_per_A2": 0.21, "repeat's_area_A2": 38.1, "the_boundary's_plane_is": "a mirror", "disturbed_atoms_per_nm2": 36.8, "net_bonds_missing_per_nm2": 10.5, "shortest_distances_A": {"bicrystal": {"Ni–Ni": 2.59, "Ni–Si": 2.23, "Si–Si": 2.27}, "bulk": {"Ni–Ni": 2.64, "Ni–Si": 2.26, "Si–Si": 2.65}}}, "structure_at_2.63_guests_per_nm2": {"guest's_place_among_the_atoms_between_counted_from_0": 33, "repeat_in_the_plane_A": [[6.1081, 0.0, 0.0], [-1.8314, 6.2326, 0.0]], "lower_crystal": {"fills_the_heights_below_A": 2.602, "vectors_A": [[6.1081, 0.0, 0.0], [-1.8314, 6.2326, 0.0], [-1.8314, 1.2567, 2.5006]], "atoms_A": [["Ni", -0.733, -0.004, 2.468], ["Ni", 0.424, 3.721, 3.68], ["Ni", 2.562, 3.741, 5.236], ["Ni", 1.405, 0.016, 4.024], ["Si", -0.001, 3.224, 1.382], ["Si", -0.308, 1.543, 4.239], ["Si", 1.83, 0.513, 6.322], ["Si", 2.137, 2.194, 3.466]]}, "atoms_between_A": [["Ni", 4.394, 2.48, 2.733], ["Si", 2.142, 2.186, 3.471], ["Ni", 0.428, 3.712, 3.677], ["Si", 1.834, 5.481, 3.824], ["Si", 4.275, 4.475, 3.878], ["Ni", 1.41, 0.006, 4.023], ["Si", -0.306, 1.534, 4.237], ["Ni", 3.549, 1.241, 4.974], ["Ni", 2.563, 3.741, 5.239], ["Si", 0.301, 3.442, 5.957], ["Ni", -1.405, 4.964, 6.176], ["Si", 1.827, 0.496, 6.308], ["Si", 2.462, 5.727, 6.422], ["Ni", 5.678, 1.267, 6.528], ["Si", 3.972, 2.794, 6.741], ["Ni", 1.711, 2.502, 7.441], ["Ni", 0.739, 4.969, 7.735], ["Si", 4.577, 4.666, 8.476], ["Ni", 2.853, 6.208, 8.768], ["Si", 2.471, 0.774, 8.813], ["Si", 0.012, 1.733, 8.828], ["Ni", 3.883, 2.523, 9.02], ["Si", 2.15, 4.01, 9.221], ["Ni", -0.127, 3.669, 10.003], ["Ni", 0.771, -0.013, 10.114], ["Ni", 2.92, 1.166, 11.028], ["Si", 2.89, 5.886, 11.159], ["Si", 0.509, 5.263, 11.419], ["Ni", 2.117, 3.621, 11.424], ["Si", 4.312, 2.905, 11.468], ["Si", 0.661, 1.89, 11.485], ["Ni", 3.883, 4.713, 12.89], ["Ni", 5.054, 1.201, 12.891], ["O", -0.241, 5.171, 12.891], ["Si", 0.662, 1.89, 14.296], ["Si", 4.313, 2.906, 14.313], ["Ni", 2.117, 3.622, 14.357], ["Si", 0.509, 5.264, 14.362], ["Si", 2.89, 5.886, 14.622], ["Ni", 2.92, 1.167, 14.753], ["Ni", 0.771, -0.012, 15.667], ["Ni", -0.127, 3.67, 15.778], ["Si", 2.15, 4.01, 16.56], ["Ni", 3.883, 2.523, 16.761], ["Si", 0.012, 1.734, 16.953], ["Si", 2.472, 0.775, 16.968], ["Ni", 2.854, 6.209, 17.013], ["Si", 4.577, 4.667, 17.305], ["Ni", 0.74, 4.97, 18.046], ["Ni", 1.711, 2.503, 18.34], ["Si", 3.972, 2.795, 19.04], ["Ni", 5.678, 1.268, 19.253], ["Si", 2.462, 5.728, 19.359], ["Si", 1.827, 0.497, 19.473], ["Ni", -1.404, 4.965, 19.605], ["Si", 0.301, 3.443, 19.824], ["Ni", 2.564, 3.742, 20.542], ["Ni", 3.55, 1.242, 20.807], ["Si", -0.306, 1.536, 21.544], ["Ni", 1.411, 0.007, 21.758], ["Si", 4.276, 4.476, 21.903], ["Si", 1.834, 5.482, 21.957], ["Ni", 0.428, 3.714, 22.103], ["Si", 2.143, 2.188, 22.31], ["Ni", 4.395, 2.481, 23.048]], "upper_crystal": {"fills_the_heights_above_A": 23.179, "vectors_A": [[-6.1081, 0.0, 0.0], [1.8314, -6.2326, 0.0], [1.8314, -1.2567, 2.5006]], "atoms_A": [["Ni", 5.008, 6.256, 15.544], ["Ni", 3.851, 2.531, 16.755], ["Ni", 1.712, 2.511, 18.311], ["Ni", 2.869, 6.236, 17.099], ["Si", 4.276, 3.028, 14.457], ["Si", 4.583, 4.709, 17.314], ["Si", 2.444, 5.739, 19.398], ["Si", 2.137, 4.058, 16.541]]}}, "run_times": ["r²SCAN relaxation between two leads, in our DFT code (110 atoms): 18 s on one H200.", "r²SCAN relaxation of a bicrystal and its third vector, in our DFT code, 4 runs (80 to 241 atoms): 43 to 740 s each on 32 vCPUs (AMD EPYC 9755, Intel Xeon).", "r²SCAN relaxation between two leads, in our DFT code, 2 runs (111 to 310 atoms): 398 to 496 s each on 32 vCPUs (AMD EPYC, Intel Xeon).", "r²SCAN transmission in our DFT code (460 atoms): 844 s on one H100.", "PBEsol transmission in our DFT code (460 atoms): 1,025 s on one H100.", "LAK transmission in our DFT code (460 atoms): 719 s on one H100.", "r²SCAN transmission in our DFT code, 2 runs (160 to 161 atoms): 1,678 to 5,308 s each on 32 vCPUs (AMD EPYC, Intel Xeon).", "PBEsol transmission in our DFT code, 2 runs (160 to 161 atoms): 3,163 to 12,299 s each on 32 vCPUs (AMD EPYC 9755, Intel Xeon).", "LAK transmission in our DFT code, 2 runs (160 to 161 atoms): 3,006 to 6,946 s each on 32 vCPUs (AMD EPYC 9755, Intel Xeon)."]}